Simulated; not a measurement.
{"formula": "KRh2Se4", "space_group": "P2/m", "property": "plasma frequency and Fermi velocity", "method": {"name": "r²SCAN+rVV10", "program": "The DFT code and BoltzTraP2 26.3.1", "known_error": "In our tests on 28 metals, its plasma frequencies missed the measured ones by 13% in the median and were mostly too high, most of all in the magnets Fe and FeSn, at 1.7 and 2.6 times the measured."}, "notes": ["BoltzTraP2 interpolated the bands from 846 irreducible k-points. The sums over the Fermi surface are at 300 K, without spin–orbit coupling. The plasma frequency is Drude's, unscreened. All electrons are taken to have one mean free path λ, which isn't calculated. Correlations that make electrons heavier are left out."], "values": {"plasma_frequency_eV": 1.47, "rms_fermi_velocity_1e5_m_per_s": 1.62, "resistivity_times_mean_free_path_1e-16_ohm_m2": 39.8, "lowest_plasma_frequency_eV": 0.83, "highest_plasma_frequency_eV": 1.84, "resistivity_times_mean_free_path_along_best_axis_1e-16_ohm_m2": 27.0, "resistivity_times_mean_free_path_along_worst_axis_1e-16_ohm_m2": 94.8}, "structure": {"cell": {"a": 6.144, "b": 3.751, "c": 7.63, "beta": 90.99}, "sites": [["K", "1a", 0, 0, 0], ["Rh", "1c", 0, 0, 0.5], ["Rh", "1h", 0.5, 0.5, 0.5], ["Se", "2m", 0.3493, 0, 0.6758], ["Se", "2n", 0.1547, 0.5, 0.3284]], "relaxed_in": "r²SCAN+rVV10", "starting_structure": "a calculated one, made by putting other elements into a structure from the Materials Project or the Crystallography Open Database and relaxing it with the learned potential PET-OMat"}, "ground_state": {"method": "r²SCAN+rVV10", "program": "dft", "energy_above_hull_meV_per_atom": 72, "magnetic_order": "none"}, "notes_on_the_results": {"notes": ["The plasma frequency is 1.84 eV along b, 1.56 at 7° from the normal to the bc plane and 0.83 at 7° from c, with a root mean square of 1.47. On their own k-mesh, these sums have 0.79 states per eV and atom at the Fermi level.", "The resistivity times λ is 27.0 × 10⁻¹⁶ Ω m² along b, 35.9 at 6° from the normal to the bc plane and 94.8 at 6° from c, with a harmonic mean of 39.8."]}, "run_times": {"this_property": ["r²SCAN+rVV10 single point with band energies, 5 runs (7 atoms, 240 k-points): from 12 s (bands at 323 k-points) to 32 s (bands at 846 k-points) on 16 vCPUs (Intel Xeon), summing to 87 s.", "BoltzTraP2, band interpolation and Boltzmann transport, 3 runs (7 atoms): from 3 s (4 bands, 124 irreducible k-points) to 5 s (5 bands, 846 irreducible k-points) on 4 vCPUs (AMD EPYC), summing to 12 s.", "Together these used 24 vCPU-minutes."]}}